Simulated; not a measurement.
{"formula": "MgF2", "space_group": "P4_2/mnm", "property": "a dopant's or impurity's charge states, levels and formation energy", "of": {"defect": "Ir on Mg's site"}, "series": ["Guests on Mg's site in MgF2 (P4_2/mnm)", "Ir on Mg's site in different crystals"], "results": {"r²SCAN": {"method": {"name": "r²SCAN supercell at one k-point, searched from several starting structures in PBEsol, corrected for its size, and set against HSE06's band edges, with the energies of the states that are stable or nearly so from a larger supercell of 192 atoms", "program": "VASP 6.6.1 for the supercells and the alignment of the band edges, and our DFT code for the host's permittivities, gap in HSE06 and competing phases, with our own scripts for the search, the relaxations and the size correction", "known_error": "As it's run here, against 33 measured levels of 4d and 5d metals on a site (21 in Si or Ge), this method was 0.18 eV off on average, or 14% of the gap (35% at worst), and mostly too high, where guessing mid-gap is 26% off. Any that it didn't find in the gap (5) count as at its edge. That passed our mark. The tests of the method as it's run here weren't blind: the calculation, and our rules for which values count, were refined after results on those cases had been seen, though nothing was fitted to them. Formation energies were checked only for 8 interstitial 3d metals in Si, and were 0.43 eV (16%) from measured ones on average, and mostly too low.", "formation_energies": "They are VASP's, all lowered by 0.24 eV, which is our DFT code's difference from it on single points at a charge of +1, each with its own elements. That is because VASP's PAW files here are lighter. At a charge of +2 the shifted energy still lies about 0.21 eV above our DFT code's."}, "values": {"host_band_gap_in_HSE06_eV": 9.47, "stable_charges": [2, 1, 0, -1, -2, -3], "transition_levels": [{"charges": "+2/+1", "above_valence_band_eV": 1.76, "below_conduction_band_eV": 7.71}, {"charges": "+1/0", "above_valence_band_eV": 5.63, "below_conduction_band_eV": 3.84}, {"charges": "0/-1", "above_valence_band_eV": 7.5, "below_conduction_band_eV": 1.97}, {"charges": "-1/-2", "above_valence_band_eV": 8.59, "below_conduction_band_eV": 0.88}, {"charges": "-2/-3", "above_valence_band_eV": 9.34, "below_conduction_band_eV": 0.12}], "formation_energy_with_fermi_level_at_valence_band_top_eV": {"+3": -4.74, "+2": -4.93, "+1": -3.17, "0": 2.45, "-1": 9.96, "-2": 18.55, "-3": 27.89, "-4": 37.92}, "formation_energy_with_fermi_level_in_mid_gap_eV": 1.56, "growth_for_these_energies": {"favours_the_defect": "most", "chemical_potentials_from_elements_at_0_K_eV": {"Ir": 0.0, "Mg": -7.32}, "in_equilibrium_with": ["elemental Ir", "solid MgIrF₆ (structure by analogy)"]}, "unpaired_electrons": {"+2": 1, "+1": 0, "0": 1, "-1": 2, "-2": 1, "-3": 0}, "capture_of_a_carrier": {"charge_before": 0, "captures": "hole", "zero_phonon_line_eV": 5.63, "relaxation_energy_eV": 2.38, "mean_phonon_energy_meV": 50, "huang_rhys_factor": 48.1, "classical_barrier_to_nonradiative_capture_eV": 1.11, "emission_peak_if_radiative_eV": 3.25, "emission_width_at_300_K_eV": 0.94}}, "bader_charges": {"method": "Bader's partition of r²SCAN's density in our DFT code, on VASP's structures and spins, in units of e. They are usually much smaller than formal charges.", "by_the_cell's_charge": {"+2": {"guest": 2.2, "atom_that_it_replaces": 1.8, "nearest_neighbours": [{"element": "F", "count": 6, "mean_charge": -0.68, "in_the_perfect_crystal": -0.9}]}, "+1": {"guest": 1.77, "atom_that_it_replaces": 1.8, "nearest_neighbours": [{"element": "F", "count": 6, "mean_charge": -0.75, "in_the_perfect_crystal": -0.9}]}, "0": {"guest": 1.27, "atom_that_it_replaces": 1.8, "nearest_neighbours": [{"element": "F", "count": 6, "mean_charge": -0.81, "in_the_perfect_crystal": -0.9}]}, "−1": {"guest": 0.7, "atom_that_it_replaces": 1.8, "nearest_neighbours": [{"element": "F", "count": 6, "mean_charge": -0.86, "in_the_perfect_crystal": -0.9}]}, "−2": {"guest": -0.07, "atom_that_it_replaces": 1.8, "nearest_neighbours": [{"element": "F", "count": 2, "mean_charge": -0.81, "in_the_perfect_crystal": -0.9}]}, "−3": {"guest": -0.75, "atom_that_it_replaces": 1.8, "nearest_neighbours": [{"element": "Mg", "count": 2, "mean_charge": 1.73, "in_the_perfect_crystal": 1.8}, {"element": "F", "count": 2, "mean_charge": -0.83, "in_the_perfect_crystal": -0.9}]}}}, "second_code": {"method": "Our DFT code repeated the stable states in r²SCAN as single points on VASP's structures and spins, with its own PAW files and its own energies of the elements. It then searched each for a lower electronic state, with the spin free and the atoms held. The structures, the band edges, any change in a larger supercell and any hydrogen-like estimate are taken from the first calculation, so those aren't checked.", "levels_above_valence_band": {"(+2/+1)": {"VASP_eV": 1.76, "dft_eV": 1.96, "difference_as_percent_of_the_gap": 2.2}, "(+1/0)": {"VASP_eV": 5.63, "dft_eV": 5.74, "difference_as_percent_of_the_gap": 1.1}, "(0/−1)": {"VASP_eV": 7.5, "dft_eV": 7.58, "difference_as_percent_of_the_gap": 0.8}, "(−1/−2)": {"VASP_eV": 8.59, "dft_eV": 8.53, "difference_as_percent_of_the_gap": -0.6}, "(−2/−3)": {"VASP_eV": 9.34, "dft_eV": 9.35, "difference_as_percent_of_the_gap": 0.0}}, "formation_energy_from_the_elements_in_mid_gap": {"VASP_eV": 9.12, "dft_eV": 8.88, "difference_as_percent": -2.6}, "search_by_charge": {"+2": "It found no state more than 0.05 eV lower.", "+1": "It found no state more than 0.05 eV lower.", "0": "It found no state more than 0.05 eV lower.", "−1": "It found no state more than 0.05 eV lower.", "−2": "It found no state more than 0.05 eV lower.", "−3": "It found no state more than 0.05 eV lower."}}, "g0w0": {"method": "Our DFT code ran G₀W₀ from r²SCAN, without spin–orbit coupling, on the host's own cell, with a k-mesh of 5×3×3, and on the defect's closed shells, with the supercell's 78 sites and one k-point. A closed shell's quasiparticle gives the level with the atoms held, and our own code corrects that for the cell's size, taking its charge as a point. VASP's energy of the relaxation that follows is added where an electron leaves, and subtracted where one arrives. A level that takes several electrons at once is the mean of its steps. These levels weren't converged in the cell's size or checked against measurements, and a d or f level can depend strongly on the functional from which G₀W₀ starts.", "host's_gap_eV": 12.54, "levels": {"(+2/+1)": {"r²SCAN's_level_as_percent_of_HSE06's_gap": 19, "G₀W₀'s_level_above_its_valence_band_eV": 3.47, "as_percent_of_its_gap": 28, "steps": [{"from_charge": 1, "to_charge": 2, "G₀W₀'s_level_with_the_atoms_held_eV": 2.22, "r²SCAN's_relaxation_energy_eV": 1.32, "change_in_a_larger_supercell_eV": -0.07}]}, "(+1/0)": {"r²SCAN's_level_as_percent_of_HSE06's_gap": 59, "G₀W₀'s_level_above_its_valence_band_eV": 7.09, "as_percent_of_its_gap": 57, "steps": [{"from_charge": 1, "to_charge": 0, "G₀W₀'s_level_with_the_atoms_held_eV": 9.33, "r²SCAN's_relaxation_energy_eV": 2.19, "change_in_a_larger_supercell_eV": -0.05}]}, "(−2/−3)": {"r²SCAN's_level_as_percent_of_HSE06's_gap": 99, "G₀W₀'s_level_above_its_valence_band_eV": 11.51, "as_percent_of_its_gap": 92, "steps": [{"from_charge": -3, "to_charge": -2, "G₀W₀'s_level_with_the_atoms_held_eV": 9.51, "r²SCAN's_relaxation_energy_eV": 1.87, "change_in_a_larger_supercell_eV": 0.13}]}}}}, "HSE06": {"method": {"name": "HSE06 supercell at one k-point, with the atoms relaxed from where r²SCAN left them after a search in PBEsol, and also from where the other hybrid did, and corrected for its size, with r²SCAN's changes of energy in a larger supercell of 192 atoms", "program": "Our DFT code, after the semilocal runs in VASP 6.6.1, with our own scripts for the search, the relaxations and the size correction", "known_error": "As it's run here, against 33 measured levels of 4d and 5d metals on a site (21 in Si or Ge), this method was 0.12 eV off on average, or 10% of the gap (32% at worst), and mostly too high, where guessing mid-gap is 26% off. Any that it didn't find in the gap (6) count as at its edge. That passed our mark. The tests of the method as it's run here weren't blind: the calculation, and our rules for which values count, were refined after results on those cases had been seen, though nothing was fitted to them."}, "values": {"host_band_gap_eV": 9.47, "stable_charges": [2, 1, 0, -1, -2, -3], "transition_levels": [{"charges": "+2/+1", "above_valence_band_eV": 1.8, "below_conduction_band_eV": 7.67}, {"charges": "+1/0", "above_valence_band_eV": 5.76, "below_conduction_band_eV": 3.7}, {"charges": "0/-1", "above_valence_band_eV": 7.65, "below_conduction_band_eV": 1.82}, {"charges": "-1/-2", "above_valence_band_eV": 8.71, "below_conduction_band_eV": 0.76}, {"charges": "-2/-3", "above_valence_band_eV": 9.39, "below_conduction_band_eV": 0.08}], "capture_of_a_carrier": {"charge_before": 0, "captures": "hole", "zero_phonon_line_eV": 5.76, "relaxation_energy_eV": 2.51, "mean_phonon_energy_meV": 50, "huang_rhys_factor": 49.7, "classical_barrier_to_nonradiative_capture_eV": 1.06, "emission_peak_if_radiative_eV": 3.25, "emission_width_at_300_K_eV": 0.97}}}, "DD-RSH-CAM": {"method": {"name": "DD-RSH-CAM supercell at one k-point, with the atoms relaxed from where r²SCAN left them after a search in PBEsol, and also from where the other hybrid did, and corrected for its size, with r²SCAN's changes of energy in a larger supercell of 192 atoms", "program": "Our DFT code, after the semilocal runs in VASP 6.6.1, with our own scripts for the search, the relaxations and the size correction", "known_error": "As it's run here, against 31 measured levels of 4d and 5d metals on a site (21 in Si or Ge), this method was 0.17 eV off on average, or 13% of the gap (32% at worst), and mostly too high, where guessing mid-gap is 25% off. Any that it didn't find in the gap (6) count as at its edge. That passed our mark. It gave no value for 2 more. The tests of the method as it's run here weren't blind: the calculation, and our rules for which values count, were refined after results on those cases had been seen, though nothing was fitted to them."}, "values": {"host_band_gap_eV": 14.21, "stable_charges": [3, 2, 1, 0, -1, -2, -3, -4], "further_charges_may_be_stable": true, "transition_levels": [{"charges": "+3/+2", "above_valence_band_eV": 2.28, "below_conduction_band_eV": 11.93}, {"charges": "+2/+1", "above_valence_band_eV": 4.71, "below_conduction_band_eV": 9.51}, {"charges": "+1/0", "above_valence_band_eV": 8.79, "below_conduction_band_eV": 5.42}, {"charges": "0/-1", "above_valence_band_eV": 10.7, "below_conduction_band_eV": 3.52}, {"charges": "-1/-2", "above_valence_band_eV": 12.9, "below_conduction_band_eV": 1.31}, {"charges": "-2/-3", "above_valence_band_eV": 13.05, "below_conduction_band_eV": 1.16}, {"charges": "-3/-4", "above_valence_band_eV": 13.56, "below_conduction_band_eV": 0.65}], "capture_of_a_carrier": {"charge_before": 0, "captures": "hole", "zero_phonon_line_eV": 8.79, "relaxation_energy_eV": 2.86, "mean_phonon_energy_meV": 52, "huang_rhys_factor": 55.5, "classical_barrier_to_nonradiative_capture_eV": 3.07, "emission_peak_if_radiative_eV": 5.93, "emission_width_at_300_K_eV": 1.04}}}}, "agreement": "The functionals r²SCAN, HSE06 and DD-RSH-CAM agree that this defect can turn positive (a donor level) or negative (an acceptor level), but not on its charges: in r²SCAN and HSE06 it is stable at a charge of +2, +1, 0, −1, −2 and −3; in DD-RSH-CAM at +3, +2, +1, 0, −1, −2, −3 and −4. A level counts here however deep it is, and needn't dope the crystal. Further charges may be stable in DD-RSH-CAM. Of the levels that can be compared, (+2/+1) differs most: r²SCAN, HSE06 and DD-RSH-CAM put it 19%, 19% and 33% of the way up their gaps, and differ by 14% of the gap. These results aren't independent: the hybrids start from r²SCAN's structures and spins, or from each other's, and try no other charge, and r²SCAN takes HSE06's band edges.", "formation_energy_from_the_elements_in_mid_gap": {"about": "The guest comes from its element at 0 K, and any atom that it replaces returns to its own, so no compound limits their chemical potentials. The Fermi level is in the middle of HSE06's gap, and each method has its own lowest charge there. The elements have r²SCAN's structures and magnetic orders in each method, but for weak moments and moves worth under 0.05 eV, and any change that r²SCAN found in a larger supercell is added in each. Unless it's noted otherwise, the r²SCAN and rev-vdW-DF2 values are VASP's, shifted by our DFT code's difference from it on single points in r²SCAN. The HSE06 value comes from the same code and supercells as its levels, with no dispersion forces. The rev-vdW-DF2 value comes from single points in VASP on r²SCAN's structures and spins, at each charge within 0.5 eV of the lowest in r²SCAN. HSE06's and rev-vdW-DF2's formation energies haven't been checked against measurements. HSE06's value rests on elemental Ir, and a hybrid is poorly suited to a metal with partly filled d bands. The shift of VASP's values is 0.24 eV downwards.", "r²SCAN": {"program": "VASP, shifted towards our DFT code", "charge": 1, "energy_eV": 8.88}, "HSE06": {"program": "our DFT code", "charge": 1, "energy_eV": 8.36, "by_charge_with_fermi_level_at_valence_band_top_eV": {"+2": 1.83, "+1": 3.62, "0": 9.38, "−1": 17.03, "−2": 25.74, "−3": 35.13}}, "rev-vdW-DF2": {"program": "VASP, shifted towards our DFT code", "charge": 1, "energy_eV": 9.13}, "agreement": {"on_the_sign": "they agree", "spread_eV": 0.77, "spread_as_percent_of_the_mean_size": 9}}, "explaining_quantities": {"about": "These are for the first supercell, and the charges that came out stable, except those whose energy is only an estimate. Each functional relaxes from the last one's structure, and stops once it's predicted to gain under 8 meV more (16 in r²SCAN, after its first step), so distances may be a few hundredths of an Å off its own minimum, or still the last one's. One k-point can split bonds that should be equal, by as much as 6% for a soft centre in a narrow gap, and so a splitting of that size doesn't show a real distortion. A guest's move off its site may be false too. Orbitals are Kohn–Sham ones at the supercell's one k-point, which misses the band edges, and count from that functional's own valence-band top with no correction for the cell's charge, so they aren't transition levels. The nearest atoms needn't all be bonded.", "host_band_edges_on_r²SCAN's_structure_with_the_mean_potentials_aligned": {"r²SCAN": {"valence_band_top_eV": 0.0, "conduction_band_bottom_eV": 8.05}, "HSE06": {"valence_band_top_eV": -1.13, "conduction_band_bottom_eV": 8.34}}, "host_static_permittivity_in_r²SCAN_principal_values": [4.6, 5.4, 5.4], "r²SCAN": {"moments_and_shares": "within VASP's atomic spheres", "nearest_atoms_of_the_replaced_atom_Å": {"F": [1.98, 1.98, 1.99, 1.99, 1.99, 1.99]}, "by_charge": {"+2": {"nearest_atoms_Å": {"F": [1.95, 1.95, 1.96, 1.96, 1.97, 1.97]}, "guest_off_its_site_Å": 0.01, "largest_move_of_a_host_atom_Å": 0.15, "the_cell's_moment_μB": 1, "moment_on_the_guest_μB": 0.76, "highest_filled_orbital": {"eV": 0.57, "percent_on_the_guest": 70}, "lowest_empty_orbital": {"eV": 1.21, "percent_on_the_guest": 76}}, "+1": {"nearest_atoms_Å": {"F": [2.01, 2.02, 2.02, 2.03, 2.04, 2.05]}, "guest_off_its_site_Å": 0.02, "largest_move_of_a_host_atom_Å": 0.1, "the_cell's_moment_μB": 0, "highest_filled_orbital": {"eV": 2.22, "percent_on_the_guest": 82}, "lowest_empty_orbital": {"eV": 5.14, "percent_on_the_guest": 74}}, "0": {"nearest_atoms_Å": {"F": [2.05, 2.06, 2.08, 2.08, 2.35, 2.36]}, "guest_off_its_site_Å": 0.0, "largest_move_of_a_host_atom_Å": 0.37, "the_cell's_moment_μB": 1, "moment_on_the_guest_μB": 0.84, "highest_filled_orbital": {"eV": 4.42, "percent_on_the_guest": 79}, "lowest_empty_orbital": {"eV": 6.27, "percent_on_the_guest": 79}}, "-1": {"nearest_atoms_Å": {"F": [2.15, 2.16, 2.42, 2.43, 2.43, 2.44]}, "guest_off_its_site_Å": 0.01, "largest_move_of_a_host_atom_Å": 0.45, "the_cell's_moment_μB": 2, "moment_on_the_guest_μB": 1.72, "highest_filled_orbital": {"eV": 5.74, "percent_on_the_guest": 82}, "lowest_empty_orbital": {"eV": 7.86, "percent_on_the_guest": 72}}, "-2": {"nearest_atoms_Å": {"F": [2.01, 2.14, 2.49, 2.58], "Mg": [2.6, 2.81]}, "guest_off_its_site_Å": 0.97, "largest_move_of_a_host_atom_Å": 1.7, "the_cell's_moment_μB": 1, "moment_on_the_guest_μB": 0.87, "highest_filled_orbital": {"eV": 5.47, "percent_on_the_guest": 92}, "lowest_empty_orbital": {"eV": 7.01, "percent_on_the_guest": 90}}, "-3": {"nearest_atoms_Å": {"F": [2.07, 2.15, 2.58, 2.84], "Mg": [2.49, 2.52]}, "guest_off_its_site_Å": 1.03, "largest_move_of_a_host_atom_Å": 2.32, "the_cell's_moment_μB": 0, "highest_filled_orbital": {"eV": 6.12, "percent_on_the_guest": 94}, "lowest_empty_orbital": {"eV": 8.41, "percent_on_the_guest": 70}}}}, "HSE06": {"moments_and_shares": "Hirshfeld's and Voronoi's, in our DFT code", "nearest_atoms_of_the_replaced_atom_Å": {"F": [1.98, 1.98, 1.99, 1.99, 1.99, 1.99]}, "by_charge": {"+2": {"nearest_atoms_Å": {"F": [1.9, 1.9, 1.95, 1.95, 1.95, 1.95]}, "guest_off_its_site_Å": 0.0, "largest_move_of_a_host_atom_Å": 0.14, "the_cell's_moment_μB": 1, "moment_on_the_guest_μB": 0.77, "highest_filled_orbital": {"eV": 0.88, "percent_on_the_guest": 60}, "lowest_empty_orbital": {"eV": 3.21, "percent_on_the_guest": 69}}, "+1": {"nearest_atoms_Å": {"F": [2.0, 2.0, 2.0, 2.0, 2.0, 2.0]}, "guest_off_its_site_Å": 0.0, "largest_move_of_a_host_atom_Å": 0.09, "the_cell's_moment_μB": 0, "highest_filled_orbital": {"eV": 2.54, "percent_on_the_guest": 72}, "lowest_empty_orbital": {"eV": 7.54, "percent_on_the_guest": 65}}, "0": {"nearest_atoms_Å": {"F": [2.04, 2.04, 2.06, 2.06, 2.33, 2.35]}, "guest_off_its_site_Å": 0.01, "largest_move_of_a_host_atom_Å": 0.35, "the_cell's_moment_μB": 1, "moment_on_the_guest_μB": 0.82, "highest_filled_orbital": {"eV": 4.8, "percent_on_the_guest": 70}, "lowest_empty_orbital": {"eV": 8.54, "percent_on_the_guest": 68}}, "-1": {"nearest_atoms_Å": {"F": [2.14, 2.15, 2.39, 2.39, 2.39, 2.4]}, "guest_off_its_site_Å": 0.0, "largest_move_of_a_host_atom_Å": 0.41, "the_cell's_moment_μB": 2, "moment_on_the_guest_μB": 1.69, "highest_filled_orbital": {"eV": 6.4, "percent_on_the_guest": 71}, "lowest_empty_orbital": {"eV": 9.69, "percent_on_the_guest": 29}}, "-2": {"nearest_atoms_Å": {"F": [2.0, 2.1, 2.49, 2.6], "Mg": [2.53, 2.79]}, "guest_off_its_site_Å": 1.02, "largest_move_of_a_host_atom_Å": 1.67, "the_cell's_moment_μB": 1, "moment_on_the_guest_μB": 0.88, "highest_filled_orbital": {"eV": 5.74, "percent_on_the_guest": 82}, "lowest_empty_orbital": {"eV": 8.76, "percent_on_the_guest": 71}}, "-3": {"nearest_atoms_Å": {"F": [2.05, 2.14, 2.54, 2.87], "Mg": [2.49, 2.54]}, "guest_off_its_site_Å": 1.02, "largest_move_of_a_host_atom_Å": 2.3, "the_cell's_moment_μB": 0, "highest_filled_orbital": {"eV": 6.55, "percent_on_the_guest": 79}, "lowest_empty_orbital": {"eV": 10.12, "percent_on_the_guest": 30}}}}, "DD-RSH-CAM": {"moments_and_shares": "Hirshfeld's and Voronoi's, in our DFT code", "nearest_atoms_of_the_replaced_atom_Å": {"F": [1.99, 1.99, 1.99, 1.99, 1.99, 1.99]}, "by_charge": {"+3": {"nearest_atoms_Å": {"F": [1.81, 1.81, 1.85, 1.86, 1.86, 1.87]}, "guest_off_its_site_Å": 0.01, "largest_move_of_a_host_atom_Å": 0.23, "the_cell's_moment_μB": 2, "moment_on_the_guest_μB": 1.51, "highest_filled_orbital": {"eV": -0.21, "percent_on_the_guest": 0}, "lowest_empty_orbital": {"eV": 6.67, "percent_on_the_guest": 66}}, "+2": {"nearest_atoms_Å": {"F": [1.89, 1.89, 1.92, 1.92, 1.92, 1.92]}, "guest_off_its_site_Å": 0.0, "largest_move_of_a_host_atom_Å": 0.15, "the_cell's_moment_μB": 1, "moment_on_the_guest_μB": 0.84, "highest_filled_orbital": {"eV": 1.29, "percent_on_the_guest": 60}, "lowest_empty_orbital": {"eV": 8.58, "percent_on_the_guest": 73}}, "+1": {"nearest_atoms_Å": {"F": [1.98, 1.98, 1.98, 1.99, 1.99, 1.99]}, "guest_off_its_site_Å": 0.0, "largest_move_of_a_host_atom_Å": 0.09, "the_cell's_moment_μB": 0, "highest_filled_orbital": {"eV": 2.93, "percent_on_the_guest": 73}, "lowest_empty_orbital": {"eV": 13.16, "percent_on_the_guest": 66}}, "0": {"nearest_atoms_Å": {"F": [2.04, 2.04, 2.05, 2.05, 2.33, 2.35]}, "guest_off_its_site_Å": 0.01, "largest_move_of_a_host_atom_Å": 0.36, "the_cell's_moment_μB": 1, "moment_on_the_guest_μB": 0.85, "highest_filled_orbital": {"eV": 5.31, "percent_on_the_guest": 71}, "lowest_empty_orbital": {"eV": 14.09, "percent_on_the_guest": 69}}, "-1": {"nearest_atoms_Å": {"F": [2.22, 2.23, 2.36, 2.36, 2.36, 2.36]}, "guest_off_its_site_Å": 0.0, "largest_move_of_a_host_atom_Å": 0.39, "the_cell's_moment_μB": 2, "moment_on_the_guest_μB": 1.77, "highest_filled_orbital": {"eV": 7.36, "percent_on_the_guest": 86}, "lowest_empty_orbital": {"eV": 14.48, "percent_on_the_guest": 20}}, "-2": {"nearest_atoms_Å": {"F": [1.97, 2.08, 2.52, 2.72], "Mg": [2.55, 2.92]}, "guest_off_its_site_Å": 1.04, "largest_move_of_a_host_atom_Å": 1.42, "the_cell's_moment_μB": 1, "moment_on_the_guest_μB": 0.92, "highest_filled_orbital": {"eV": 7.59, "percent_on_the_guest": 65}, "lowest_empty_orbital": {"eV": 14.36, "percent_on_the_guest": 54}}, "-3": {"nearest_atoms_Å": {"F": [2.04, 2.18, 2.58, 2.89], "Mg": [2.53, 2.53]}, "guest_off_its_site_Å": 1.0, "largest_move_of_a_host_atom_Å": 2.3, "the_cell's_moment_μB": 0, "highest_filled_orbital": {"eV": 8.21, "percent_on_the_guest": 63}, "lowest_empty_orbital": {"eV": 15.02, "percent_on_the_guest": 11}}, "-4": {"nearest_atoms_Å": {"F": [2.43, 2.6, 2.66, 3.04], "Mg": [2.57, 2.73, 2.73, 2.77, 2.79]}, "guest_off_its_site_Å": 1.82, "largest_move_of_a_host_atom_Å": 1.18, "the_cell's_moment_μB": 1, "moment_on_the_guest_μB": 0.95, "highest_filled_orbital": {"eV": 8.2, "percent_on_the_guest": 73}, "lowest_empty_orbital": {"eV": 14.55, "percent_on_the_guest": 46}}}}}, "structure": {"host": {"relaxed_in": "r²SCAN", "relaxed_by": "our DFT code", "cell": {"a": 4.619, "c": 3.045}, "sites": [["Mg", "2a", 0, 0, 0], ["F", "4f", 0.303, 0.303, 0]], "starting_structure": "a measured one from the Crystallography Open Database"}, "defect_in_r²SCAN": {"supercell_vectors_Å": [[9.239, 0.0, -3.045], [0.0, 4.619, -9.134], [4.619, 9.239, 0.0]], "the_16_nearest_atoms_from_the_guest_by_charge_Å": {"+2": [["F", -1.38, -1.38, -0.01], ["F", 1.39, 1.38, -0.02], ["F", -0.89, 0.89, 1.5], ["F", 0.89, -0.89, 1.5], ["F", 0.89, -0.88, -1.52], ["F", -0.89, 0.89, -1.52], ["Mg", 0.0, 0.0, 3.17], ["Mg", 0.0, 0.0, -3.2], ["F", 1.38, -3.16, -0.02], ["F", -1.38, 3.16, 0.0], ["F", -3.19, 1.38, 0.0], ["F", 3.19, -1.38, -0.03], ["F", 1.39, 1.39, 2.99], ["F", -1.41, -1.38, 3.01], ["F", -1.39, -1.39, -3.02], ["F", 1.41, 1.38, -3.03]], "+1": [["F", -1.43, -1.42, 0.02], ["F", 1.43, 1.43, 0.02], ["F", -0.91, 0.92, -1.56], ["F", 0.92, -0.91, -1.56], ["F", 0.92, -0.91, 1.59], ["F", -0.91, 0.91, 1.59], ["Mg", 0.0, 0.0, -3.12], ["Mg", 0.0, 0.0, 3.16], ["F", 1.39, -3.18, 0.01], ["F", -1.38, 3.19, 0.02], ["F", -3.2, 1.39, 0.02], ["F", 3.2, -1.39, 0.01], ["F", -1.39, -1.39, -3.01], ["F", 1.41, 1.39, -3.02], ["F", 1.4, 1.4, 3.05], ["F", -1.4, -1.39, 3.05]], "0": [["F", -1.46, -1.44, 0.01], ["F", 1.46, 1.45, 0.0], ["F", -0.91, 0.92, -1.62], ["F", 0.91, -0.91, 1.63], ["F", 1.03, -1.01, -1.85], ["F", -1.04, 1.02, 1.86], ["Mg", 0.02, -0.02, -3.12], ["Mg", -0.03, 0.02, 3.13], ["F", 1.4, -3.2, -0.01], ["F", -1.4, 3.2, 0.02], ["F", 3.21, -1.39, -0.01], ["F", -3.21, 1.4, 0.02], ["Mg", 2.33, -2.32, 1.51], ["Mg", -2.33, 2.32, -1.5], ["Mg", -2.33, -2.33, -1.54], ["F", -1.41, -1.4, -3.05]], "-1": [["F", -1.54, -1.5, 0.0], ["F", 1.56, 1.49, -0.02], ["F", -1.09, 1.01, 1.92], ["F", 1.07, -1.03, 1.92], ["F", -1.06, 1.02, -1.93], ["F", 1.1, -1.01, -1.93], ["Mg", -0.01, 0.0, 3.1], ["Mg", 0.02, 0.0, -3.12], ["F", -1.42, 3.22, 0.0], ["F", 1.43, -3.23, -0.02], ["F", -3.24, 1.42, -0.01], ["F", 3.25, -1.43, -0.01], ["Mg", 2.34, 2.32, 1.54], ["Mg", -2.33, -2.33, -1.55], ["Mg", -2.33, -2.33, 1.55], ["Mg", -2.34, 2.33, -1.54]], "-2": [["F", 0.47, -1.61, 1.11], ["F", -0.29, 1.57, -1.42], ["F", 1.83, -0.37, -1.65], ["F", -0.35, 1.64, 1.97], ["Mg", -1.56, -1.58, -1.36], ["Mg", -1.48, -1.68, 1.7], ["F", 2.08, -0.04, 2.09], ["Mg", 0.73, 0.61, -2.85], ["F", 2.15, 2.12, 0.16], ["F", -0.67, -0.78, -3.01], ["F", -2.56, 2.1, 0.18], ["Mg", 0.72, 0.66, 3.19], ["F", -0.21, -3.09, -1.37], ["F", -3.06, -0.28, -1.43], ["F", -2.98, -0.29, 1.75], ["F", -0.66, -0.78, 3.32]], "-3": [["F", -1.72, -1.14, 0.17], ["F", 1.93, 0.85, 0.4], ["Mg", -1.6, 1.64, -0.97], ["Mg", 0.58, -0.63, -2.37], ["F", -0.58, 0.28, 2.5], ["F", 1.72, -1.78, -1.38], ["F", -0.3, -3.02, 0.58], ["Mg", -1.75, 1.68, 1.95], ["F", -1.02, 2.93, 0.56], ["F", 1.62, -1.61, 2.2], ["F", -2.96, 1.03, 0.52], ["Mg", -1.57, -2.85, -0.98], ["F", 2.04, 0.74, -2.66], ["F", -0.8, -2.1, -2.63], ["Mg", 2.91, 1.61, -1.11], ["F", 1.55, 3.08, -1.07]]}}}, "notes": {"on all the methods": ["Charges from +3 to −5 were calculated, in a supercell of 78 atoms whose images lie 9.7 Å apart. There, at one mean-value k-point, away from Γ, VASP relaxed 139 defect structures with PBEsol, and then, with r²SCAN, the best at each charge that the defect held. A relaxation stops, often at its first step in the second functional, once it is predicted to gain under 4 meV more in the first or 8 meV in the second (16 after its first step), and that gain is counted. One that runs out of steps may have up to 50 meV left. The size correction (after Kumagai and Oba) uses a static permittivity of 4.6 to 5.4 by axis. Of the structures in PBEsol, 80 began from random distortions, at charges of +3, +2, +1, 0, −1, −2, −3 and −4, and eight of these came to no usable end. Where PBEsol left other forms near the best there, the lowest few were relaxed in r²SCAN too. Last, 13 in PBEsol began from the best structure of a nearby charge. That stage, with its finds carried to nearby charges, lowered the first supercell's own state by 0.23 eV at −2 and 0.30 eV at −3. Since the first supercell's size can decide between close structures, one more of them, at a charge of −3, was relaxed in r²SCAN in a larger one too. No clearly lower state came of that.", "Only the nearest neighbours are listed, so longer bonds may be left out.", "Every value leaves out spin–orbit coupling, which in r²SCAN hardly changes the host's gap. It is strong in the 5d shell of Ir, so any level or spin that involves that shell is less sure.", "The host was relaxed with its symmetry kept. On a coarser k-mesh that both codes took, VASP's gap with the supercell's PAW files differs from our DFT code's in HSE06 by −0.035 eV (−0.4%), and in DD-RSH-CAM by −0.087 eV (−0.6%). The conduction-band bottom is set by our DFT code's gap, so depths below it from VASP's cells would change by as much against VASP's own.", "DD-RSH-CAM's share of exact exchange comes from the electronic permittivity in r²SCAN, and wasn't made self-consistent. Fitted to the screening in the random-phase approximation on r²SCAN's bands, its inverse range is 1.53 Å⁻¹.", "The search can still miss a lower structure. In 91 settled defects of a random sample, twelve further random starting structures at each charge that they held lowered the least energy at some Fermi level by over 0.1 eV in 11, in r²SCAN's first supercell. The median of those falls was 0.4 eV (17% of the gap), and the largest 1.9 eV. Counting unstable charges too, 27 of 424 states fell by over 0.1 eV. This record's values include no such further random structures.", "At a charge of −2 and −3, the stage with random starts replaced the search's earlier state, for a gain of under 0.5 eV. That earlier state may not have gone on to any larger supercell or hybrid, where it could be the lower. ", "To scale any error here, 0.1 eV is 1.1% of this crystal's gap in HSE06. The tests and other runs of ours that the methods' notes cite mostly used earlier builds of the programs."], "on r²SCAN": ["In r²SCAN the two codes differ on the level (+2/+1) by 0.21 eV, or 2% of the gap.", "Aligned by the mean electrostatic potential, HSE06's valence-band top lies 1.13 eV below r²SCAN's, and its conduction-band bottom 0.29 eV above r²SCAN's, whose gap is 8.05 eV with the supercell's settings. Unless it is said below, a deep level stays put while those edges move, so its depth changes by that edge's shift.", "With r²SCAN, VASP also relaxed the states that are stable or nearly so in a larger supercell, of 192 atoms whose images lie 13.1 Å apart, and corrected them likewise. That changed their energies by +0.11 eV at +2, +0.04 eV at +1, −0.01 eV at 0, −0.05 eV at −1, +0.01 eV at −2, +0.14 eV at −3 and +0.41 eV at −4. One more state was run in that cell, but at a charge of +3, not every run there finished and came to rest, so its energy is less sure. The results include those changes, while the structures and the relaxation that follows a capture are the first cell's. Any other charge takes the change of the nearest one that was repeated. Counting from the valence-band top, the first cell alone gave (+2/+1) at 1.83 eV; (+1/0) at 5.68 eV; (0/−1) at 7.53 eV; (−1/−2) at 8.53 eV; (−2/−3) at 9.21 eV. A still larger cell might move (−2/−3) by up to as much again, either way.", "At a charge of +1, it has 6 F at 2.01 to 2.05 Å, where Mg had 6 F at 1.99 Å. At a charge of 0, with one unpaired electron and 86% of the atoms' spin on one Ir, it has 6 F at 2.05 to 2.36 Å, where Mg had 6 F at 1.99 Å. At a charge of +2, with one unpaired electron and 78% of the atoms' spin on one Ir, it has 6 F at 1.96 Å, where Mg had 6 F at 1.99 Å. At a charge of −1, with two unpaired electrons and 90% of the atoms' spin on one Ir, it has 6 F at 2.15 to 2.44 Å, where Mg had 6 F at 1.99 Å. At a charge of −2, with one unpaired electron and 91% of the atoms' spin on one Ir, it has 2 F at 2.01 to 2.14 Å, where Mg had 6 F at 1.99 Å (of which 4 F are now 2.49 to 3.02 Å away), and lies 1.0 Å off the site, and one F atom has moved 1.7 Å off its site.", "At a charge of 0 the defect can capture a hole from the valence-band top, which frees 5.63 eV. The atoms then move, by 2.5 amu^½ Å in mass-weighted distance, and give 2.38 eV to phonons, so the emission peaks at 3.25 eV. Of that relaxation, 0.67 eV is the correction for the cell's size, mostly for the ions' polarisation beyond it. The motion and its forces are only those within the cell. By the forces that set off that motion, the phonons' mean energy is 50 meV, and so the Huang–Rhys factor is 48. That makes the band 0.81 eV wide at half its height in the cold, and 0.94 eV at 300 K. The two states' parabolas cross 1.1 eV up, which is the classical barrier to capture without light. Any error in HSE06's gap passes into these energies. Stiff modes rule the phonons' mean energy, so the Huang–Rhys factor is a lower bound. This isn't the light of a transition within Ir's own d or f shells, which wasn't calculated. The hole is taken from its band's edge, though by this method it first traps itself in this crystal, by 1.42 eV, which would lower the zero-phonon line by as much. In our tests of an earlier version of this method in GaN, emission peaks were 0.15 to 0.9 eV too low, or 4 to 26% of its gap.", "At a charge of +3 and −3 at least one starting structure didn't settle, or moved atoms too far out for this cell, and is left out. Where Ir has a partly filled d or f shell, its levels are less sure, since r²SCAN misplaces such a shell. That near the conduction-band bottom, and at so high a charge, (−2/−3) may not lie in the gap at all, given the error of the correction for the cell's size.", "With the Fermi level at the valence-band top, the formation energy is 48.44 eV at a charge of −5. By these runs that charge is never stable, and in a larger cell the defect may not keep it.", "F₂ is taken as no richer than at 1000 K and 1 bar, and all else is at 0 K. With the Fermi level less than 3.17 eV above the valence-band top, or less than 0.19 eV below the conduction-band bottom, its energy is below zero, so it would form until it had pushed the Fermi level back.", "At a charge of −4, where it isn't stable, the last carriers may be the band's own, which only so small a cell holds near the defect. The size correction reaches 4.8 eV in the first supercell, so the energy at a charge of +3, +2, −3 and −4 is less sure. The level (−2/−3) lies inside r²SCAN's own conduction band, and would leave the gap if it moved with that edge to HSE06's. Its structure at a charge of −3 isn't described here, and may differ by bonds that are broken or made. HSE06 often makes so wide a gap too narrow, by a few tenths of an eV or, in the widest, by over 2 eV, so levels may lie further from one edge or both than is given, and one just inside the true gap may be missed. The edges' error also passes into the formation energies of charged states, and of those with a shallow or localised carrier.", "The chemical potentials rest on energies at 0 K in r²SCAN, by our DFT code, of the elements, the host and any competing phases, each relaxed within its symmetry and searched for lower magnetic states in small cells. Those phases were picked from lists of known and predicted crystals by earlier calculations and learned potentials' estimates, so one may have been missed. Unmeasured cells that seem to be only the host with a little of the guest weren't counted.", "The potentials depend on a compound of which our lists have no measured structure. If it isn't really so stable, the defect would usually cost less."], "on HSE06": ["Our DFT code then relaxed the perfect cell and twelve of the defect's structures in HSE06, on the same lattice. The perfect cell's atoms hardly moved. The valence-band top and the gap of 9.47 eV are HSE06's by our DFT code for the crystal's own cell, whose atoms were relaxed likewise, but on a k-mesh and with its symmetry kept. That hardly changed the gap.", "At each structure's end our DFT code searched for a lower electronic state, with the net spin free. The atoms were held in that search, so it can miss a state that is lower only once they have moved. For the states that count it found none more than 0.03 eV lower.", "At a charge of −4 the defect was also relaxed from the structure and spin that it has in DD-RSH-CAM, which gave the state that counts, whose gain on relaxing is from there. At a charge of −2 the defect was also relaxed from the structure and spin that it has in DD-RSH-CAM, which gave no clearly lower state that it holds tightly.", "With r²SCAN, VASP also relaxed the states that are stable or nearly so in a larger supercell, of 192 atoms whose images lie 13.1 Å apart, and corrected them likewise. That changed their energies by +0.11 eV at +2, +0.04 eV at +1, −0.01 eV at 0, −0.05 eV at −1, +0.01 eV at −2, +0.14 eV at −3 and +0.41 eV at −4. One more state was run in that cell, but at a charge of +3, not every run there finished and came to rest, so its energy is less sure. HSE06 wasn't run in that cell, and its energies at those charges are given the same changes. A still larger cell might move a level by up to as much again, either way. Any other charge takes the change of the nearest one that was repeated.", "As the Fermi level rises through the gap, the defect's charge goes from +2 to +1, then 0, then −1, then −2, then −3. (+2/+1) lies 1.80 eV above the valence-band top and 7.67 eV below the conduction-band bottom. (+1/0) lies 5.76 eV above the valence-band top and 3.70 eV below the conduction-band bottom. (0/−1) lies 7.65 eV above the valence-band top and 1.82 eV below the conduction-band bottom. (−1/−2) lies 8.71 eV above the valence-band top and 0.76 eV below the conduction-band bottom. (−2/−3) lies 9.39 eV above the valence-band top and 0.08 eV below the conduction-band bottom.", "Counting from the valence-band top, the study from r²SCAN's energies, in the same gap, has (+2/+1) at 1.76 eV; (+1/0) at 5.63 eV; (0/−1) at 7.50 eV; (−1/−2) at 8.59 eV; (−2/−3) at 9.34 eV.", "At a charge of +1, it has 6 F at 2.00 Å, where Mg had 6 F at 1.99 Å. At a charge of +2, with one unpaired electron and 77% of the atoms' spin on one Ir, it has 6 F at 1.90 to 1.95 Å, where Mg had 6 F at 1.99 Å. At a charge of 0, with one unpaired electron and 82% of the atoms' spin on one Ir, it has 6 F at 2.04 to 2.35 Å, where Mg had 6 F at 1.99 Å. At a charge of −1, with two unpaired electrons and 85% of the atoms' spin on one Ir, it has 6 F at 2.14 to 2.40 Å, where Mg had 6 F at 1.99 Å. At a charge of −2, with one unpaired electron and 87% of the atoms' spin on one Ir, it has 2 F at 2.00 to 2.10 Å, where Mg had 6 F at 1.99 Å (of which 4 F are now 2.49 to 3.07 Å away), and lies 1.0 Å off the site, and one F atom has moved 1.7 Å off its site.", "The defect's own relaxation in HSE06 gained 0.12 eV at +3, 0.09 eV at +2, 0.07 eV at +1, 0.02 eV at 0, 0.03 eV at −1, 0.02 eV at −2, 0.02 eV at −3, 0.14 eV at −4 and 0.02 eV at −5.", "At a charge of 0 the defect can capture a hole from the valence-band top, which frees 5.76 eV. The atoms then move, by 2.6 amu^½ Å in mass-weighted distance, and give 2.51 eV to phonons, so the emission peaks at 3.25 eV. Of that relaxation, 0.66 eV is the correction for the cell's size, mostly for the ions' polarisation beyond it. The motion and its forces are only those within the cell. By the forces that set off that motion, the phonons' mean energy is 50 meV, and so the Huang–Rhys factor is 50. That makes the band 0.84 eV wide at half its height in the cold, and 0.97 eV at 300 K. The two states' parabolas cross 1.1 eV up, which is the classical barrier to capture without light. Any error in HSE06's gap passes into these energies. Stiff modes rule the phonons' mean energy, so the Huang–Rhys factor is a lower bound. This isn't the light of a transition within Ir's own d or f shells, which wasn't calculated. This hybrid's light, as it's calculated here, wasn't checked against measurement.", "At a charge of +3 and −3 at least one starting structure didn't settle, or moved atoms too far out for this cell, and is left out. Where Ir has a partly filled d or f shell, its levels are less sure, since its starting structures and spins come from semilocal functionals, and a hybrid too can misplace such a shell. That near the conduction-band bottom, and at so high a charge, (−2/−3) may not lie in the gap at all, given the error of the correction for the cell's size.", "HSE06 often makes so wide a gap too narrow, by a few tenths of an eV or, in the widest, by over 2 eV, so levels may lie further from one edge or both than is given, and one just inside the true gap may be missed."], "on DD-RSH-CAM": ["Our DFT code then relaxed the perfect cell and eleven of the defect's structures in DD-RSH-CAM, on the same lattice. The perfect cell's atoms moved by up to 0.01 Å, which gained 0.03 eV, and the defect's structures were given the same moves beforehand. The valence-band top and the gap of 14.21 eV are DD-RSH-CAM's by our DFT code for the crystal's own cell, whose atoms were relaxed likewise, but on a k-mesh and with its symmetry kept. That widened the gap by 0.01 eV. DD-RSH-CAM's share of exact exchange falls from 100% at short range to 51% at long range, which is the inverse of the crystal's electronic permittivity, and is half way between at 0.3 Å.", "At each structure's end our DFT code searched for a lower electronic state, with the net spin free. The atoms were held in that search, so it can miss a state that is lower only once they have moved. For the states that count it found none more than 0.03 eV lower.", "At a charge of −2 the defect was also relaxed from the structure and spin that it has in HSE06, which gave no clearly lower state that it holds tightly.", "With r²SCAN, VASP also relaxed the states that are stable or nearly so in a larger supercell, of 192 atoms whose images lie 13.1 Å apart, and corrected them likewise. That changed their energies by +0.11 eV at +2, +0.04 eV at +1, −0.01 eV at 0, −0.05 eV at −1, +0.01 eV at −2, +0.14 eV at −3 and +0.41 eV at −4. One more state was run in that cell, but at a charge of +3, not every run there finished and came to rest, so its energy is less sure. DD-RSH-CAM wasn't run in that cell, and its energies at those charges are given the same changes. A still larger cell might move a level by up to as much again, either way. Any other charge takes the change of the nearest one that was repeated.", "As the Fermi level rises through the gap, the defect's charge goes from +3 to +2, then +1, then 0, then −1, then −2, then −3, then −4. (+3/+2) lies 2.28 eV above the valence-band top and 11.93 eV below the conduction-band bottom. (+2/+1) lies 4.71 eV above the valence-band top and 9.51 eV below the conduction-band bottom. (+1/0) lies 8.79 eV above the valence-band top and 5.42 eV below the conduction-band bottom. (0/−1) lies 10.70 eV above the valence-band top and 3.52 eV below the conduction-band bottom. (−1/−2) lies 12.90 eV above the valence-band top and 1.31 eV below the conduction-band bottom. (−2/−3) lies 13.05 eV above the valence-band top and 1.16 eV below the conduction-band bottom. (−3/−4) lies 13.56 eV above the valence-band top and 0.65 eV below the conduction-band bottom.", "Counting from the valence-band top, the study from r²SCAN's energies, in HSE06's gap of 9.5 eV, has (+2/+1) at 1.76 eV; (+1/0) at 5.63 eV; (0/−1) at 7.50 eV; (−1/−2) at 8.59 eV; (−2/−3) at 9.34 eV. That puts (+2/+1) 7.71 eV, (+1/0) 3.84 eV, (0/−1) 1.96 eV, (−1/−2) 0.88 eV and (−2/−3) 0.12 eV below HSE06's conduction-band bottom.", "At a charge of +1, it has 6 F at 1.98 Å, where Mg had 6 F at 1.99 Å. At a charge of +2, with one unpaired electron and 84% of the atoms' spin on one Ir, it has 6 F at 1.89 to 1.92 Å, where Mg had 6 F at 1.99 Å. At a charge of 0, with one unpaired electron and 86% of the atoms' spin on one Ir, it has 6 F at 2.04 to 2.35 Å, where Mg had 6 F at 1.99 Å. At a charge of +3, with two unpaired electrons and 75% of the atoms' spin on one Ir, it has 6 F at 1.81 to 1.87 Å, where Mg had 6 F at 1.99 Å. At a charge of −1, with two unpaired electrons and 88% of the atoms' spin on one Ir, it has 6 F at 2.22 to 2.36 Å, where Mg had 6 F at 1.99 Å.", "At a charge of −5 it can rearrange, but the best such structure that was found misses being stable by 0.03 eV where it comes nearest: it has 5 Mg at 2.49 to 2.68 Å and 3 F at 2.56 to 2.66 Å, where Mg had 6 F at 1.99 Å (of which 3 F are now 3.42 to 3.68 Å away), and lies 1.8 Å off the site, and 2 F atoms have moved 1.2 Å off their sites.", "The defect's own relaxation in DD-RSH-CAM gained 0.50 eV at +3, 0.29 eV at +2, 0.16 eV at +1, 0.03 eV at 0, 0.06 eV at −1, 0.17 eV at −2, 0.12 eV at −3, 0.18 eV at −4 and 0.21 eV at −5.", "At a charge of 0 the defect can capture a hole from the valence-band top, which frees 8.79 eV. The atoms then move, by 2.7 amu^½ Å in mass-weighted distance, and give 2.86 eV to phonons, so the emission peaks at 5.93 eV. Of that relaxation, 0.70 eV is the correction for the cell's size, mostly for the ions' polarisation beyond it. The motion and its forces are only those within the cell. By the forces that set off that motion, the phonons' mean energy is 52 meV, and so the Huang–Rhys factor is 55. That makes the band 0.90 eV wide at half its height in the cold, and 1.04 eV at 300 K. The two states' parabolas cross 3.1 eV up, which is the classical barrier to capture without light. Any error in DD-RSH-CAM's gap passes into these energies. Stiff modes rule the phonons' mean energy, so the Huang–Rhys factor is a lower bound. This isn't the light of a transition within Ir's own d or f shells, which wasn't calculated. This hybrid's light, as it's calculated here, wasn't checked against measurement.", "At a charge of +3 and −3 at least one starting structure didn't settle, or moved atoms too far out for this cell, and is left out. Where Ir has a partly filled d or f shell, its levels are less sure, since its starting structures and spins come from semilocal functionals, and a hybrid too can misplace such a shell.", "The charge −2 is stable by only 0.08 eV, which is within this method's error, so it may not be stable at all. In the study in r²SCAN, the last hole at a charge of +3 is bound hardly more deeply, if at all, than one that traps itself in the perfect crystal, which gains 1.42 eV with its self-interaction avoided. So it may belong or pass to the host, and that charge may not be stable. In our tests on seven alkali halides, DD-RSH-CAM's gap was within 0.45 eV of the measured one in five, and 0.8 and 1.3 eV too wide in the two fluorides. So this gap may be too wide, and levels may lie nearer one edge or both than is given.", "No charge more positive than +3 was calculated, though it may reach one, so a level may be missing, and the formation energy too high."]}, "run_times": ["HSE06 single point, with a search for lower states, in our DFT code, 2 runs (78 atoms): 225 to 254 s each on 8 vCPUs (AMD EPYC, Intel Xeon).", "HSE06 relaxation, with a search for lower states, in our DFT code, 13 runs (78 atoms): 119 to 2,538 s each on 8 vCPUs (AMD EPYC, Intel Xeon).", "HSE06 band edges of the host in our DFT code (6 atoms): 5 s on 16 vCPUs (AMD EPYC).", "HSE06 relaxation of the host's own cell in our DFT code (6 atoms): 10 s on 8 vCPUs (AMD EPYC).", "HSE06 band edges of the host in our DFT code (6 atoms): 11 s on 8 vCPUs (AMD EPYC).", "DD-RSH-CAM single point, with a search for lower states, in our DFT code, 2 runs (78 atoms): 534 to 546 s each on 8 vCPUs (AMD EPYC, Intel Xeon).", "DD-RSH-CAM relaxation, with a search for lower states, in our DFT code, 12 runs (78 atoms): 270 to 6,576 s each on 8 vCPUs (AMD EPYC, Intel Xeon).", "DD-RSH-CAM band edges of the host in our DFT code (6 atoms): 10 s on 16 vCPUs (AMD EPYC).", "DD-RSH-CAM relaxation of the host's own cell in our DFT code (6 atoms): 80 s on 8 vCPUs (Intel Xeon).", "DD-RSH-CAM band edges of the host in our DFT code (6 atoms): 14 s on 8 vCPUs (AMD EPYC).", "HSE06 single point of a reference in our DFT code, 2 runs (1 to 2 atoms): 20 to 24 s each on 8 vCPUs (AMD EPYC).", "r²SCAN single point, with a search for lower states, in our DFT code, 7 runs (78 atoms): 30 to 227 s each on 8 vCPUs (AMD EPYC, Intel Xeon).", "r²SCAN single point of a reference in our DFT code, 2 runs (1 to 2 atoms): 4 to 5 s each on 8 vCPUs (AMD EPYC).", "G₀W₀ of the host in our DFT code (6 atoms): 6 s on 16 vCPUs (AMD EPYC).", "G₀W₀ of a doped supercell in our DFT code, 2 runs (78 atoms): 133 to 134 s each on 16 vCPUs (Intel Xeon)."]}